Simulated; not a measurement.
{"formula": "LaMg2Pd2Sn2", "space_group": "R-3m", "property": "relaxed structure and formation energy", "method": {"name": "r²SCAN", "program": "dft", "known_error": "On alloys and other crystals with few anions or none in our tests, it missed measured formation enthalpies by 0.05 eV per atom and volumes by 1.5% on average. Its competing phases and elements may have used any of our builds. Put on one zero, their energies agreed within 0.13 meV per atom in nine of ten, but about one magnetic run in fifty ended in another state."}, "notes": ["A learned potential took the relaxation's first steps, and DFT finished it. No distortion of lower symmetry was looked for, except any that an order of spins or orbitals brings, so the crystal may be unstable against one.", "The values with spin–orbit coupling rest on a further run, with no atom moved. All the others leave it out.", "The hull is built from a list of measured and predicted phases of these elements, in the same method. Most of those were relaxed by a learned potential and then loosely by DFT, which in a few left the potential's cell as it was.", "In our tests the cohesive energies of 22 transition metals missed by 0.4 eV per atom on average, and a compound carries its elements' errors in proportion.", "The states at the Fermi level are averaged over about 0.1 eV.", "Our list of phases has no other structure of this formula, so none was compared.", "r²SCAN puts grey tin, the reference for Sn, about 0.1 eV per atom too far below white tin, the metal (against the real difference in Mehl et al., arXiv:2010.07168). So a metal's formation energy can be about 0.1 eV too high for each Sn atom, as our fit to measured intermetallics also finds, with a wide scatter. That changes its energy above the hull only where elemental Sn is a competing phase."], "values": {"formation_energy_eV_per_atom": -0.699, "energy_above_hull_meV_per_atom": 39, "cohesive_energy_eV_per_atom": 3.85, "band_gap_eV": 0.0, "states_at_fermi_level_per_eV_per_atom": 0.45, "unenhanced_sommerfeld_coefficient_mJ_per_K2_per_mol_of_atoms": 1.05, "density_g_per_cm3": 6.87, "volume_Å3_per_atom": 22.02, "magnetic_order": "none", "formation_energy_with_spin_orbit_eV_per_atom": -0.697, "band_gap_with_spin_orbit_eV": 0.0, "states_at_fermi_level_with_spin_orbit_per_eV_per_atom": 0.45, "dimensions_of_bonding": 3, "is_polar": false, "nearest_neighbours_Å": {"Pd–Sn": 2.72, "Mg–Pd": 2.77, "La–Sn": 3.31}, "neighbours": {"La": "6 Sn at 3.31 Å, 2 Mg at 3.55 Å and 6 Pd at 3.77 Å", "Mg": "3 Pd at 2.77 Å, 4 Sn (1 at 3.00 and 3 at 3.05 Å), 3 Mg at 3.01 Å and 1 La at 3.55 Å [3 more Pd at 3.50 Å]", "Pd": "3 Sn at 2.72 Å, 3 Mg at 2.77 Å, 1 Pd at 3.16 Å and 3 La at 3.77 Å [3 more Mg at 3.50 Å]", "Sn": "3 Pd at 2.72 Å, 4 Mg (1 at 3.00 and 3 at 3.05 Å) and 3 La at 3.31 Å"}, "lowest_mixture_of_other_formulas": [{"formula": "MgPd", "space_group": "Pm-3m", "share_of_atoms": 0.321, "formation_energy_eV_per_atom": -0.717, "structure_is_from": "the Materials Project"}, {"formula": "LaPdSn2", "space_group": "Cmcm", "share_of_atoms": 0.286, "formation_energy_eV_per_atom": -0.85, "structure_is_from": "the Materials Project"}, {"formula": "La4Mg5Sn6", "space_group": "Cmc2_1", "share_of_atoms": 0.268, "formation_energy_eV_per_atom": -0.69, "structure_is_from": "Alexandria"}, {"formula": "Mg2Pd3Sn2", "space_group": "R3m", "share_of_atoms": 0.125, "formation_energy_eV_per_atom": -0.64, "structure_is_from": "OQMD"}], "energy_above_that_mixture_meV_per_atom": 39}, "structure": {"cell": {"a": 4.558, "c": 25.698}, "sites": [["La", "3a", 0, 0, 0], ["Mg", "6c", 0, 0, 0.1383], ["Pd", "6c", 0, 0, 0.4386], ["Sn", "6c", 0, 0, 0.2551]], "relaxed_in": "r²SCAN", "before_relaxation": {"source": "a calculated one from the Alexandria database", "space_group": "R-3m", "cell": {"a": 4.581, "c": 25.672}, "sites": [["La", "3a", 0, 0, 0], ["Mg", "6c", 0, 0, 0.1385], ["Pd", "6c", 0, 0, 0.4388], ["Sn", "6c", 0, 0, 0.2568]]}}, "notes_on_the_results": {"notes": ["The formation energy is relative to double hcp La, hcp Mg, fcc Pd (ferromagnetic in r²SCAN, unlike the real metal; the moments lower that metal by about 10 meV per Pd atom) and grey Sn.", "No lower state came from starting with parallel spins."]}, "run_times": {"relaxation_and_ground_state": ["The learned potential PET-MAD, first guess at the structure, which DFT may not use (7 atoms): 13 s on 4 vCPUs (AMD EPYC).", "r²SCAN single point, 5 runs (7 atoms): from 6 s (256 k-points, light settings) to 17 s (256 k-points, spin-polarised, light settings) on 4 vCPUs (AMD EPYC), summing to 60 s.", "r²SCAN relaxation (7 atoms, 256 k-points, 6 steps): 21 s on 4 vCPUs (AMD EPYC).", "r²SCAN relaxation (7 atoms, 722 k-points, 4 steps): 11 s on 16 vCPUs (AMD EPYC).", "r²SCAN single point with band energies (7 atoms, 338 k-points, bands at 156 k-points): 19 s on 4 vCPUs (AMD EPYC).", "r²SCAN single point with density of states (7 atoms, 196 k-points, 1,568-point k-mesh for the density of states): 12 s on 4 vCPUs (AMD EPYC).", "r²SCAN+SOC single point with density of states (7 atoms, 196 k-points, 1,568-point k-mesh for the density of states): 20 s on 16 vCPUs (AMD EPYC).", "Together these used 17 vCPU-minutes."]}}